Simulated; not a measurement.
{"fragment": "CH2", "formula": "CH2", "covered_by": "CH3*, 14 in the cell, or 8.9 a nm²", "face": "IrSi(011)", "about": "Part of a network of reactions for the thermal atomic layer deposition of IrSi on itself. The slab was cut from the crystal at rev-vdW-DF2's lattice (a = 5.556, b = 3.295, c = 6.265 Å), and is 7.4 Å thick, with its lowest 50% of atoms held and Si outermost. In rev-vdW-DF2 it had the lowest surface energy, by only 1 to 3%, of 38 endings of 9 low-index faces that aren't polar, each in its smallest cell, at chemical potentials midway between those of the film's equilibria with its two neighbouring solids. In rev-vdW-DF2's tests of this slab with Cl, CO and an adatom, a finer k-mesh than the energies' moved an energy of adsorption by up to 0.03 eV (1.6%), and more held layers by 0.07 eV (4.1%), where the percentages are of those energies' mean size.", "method": "Plane-wave PAW DFT in our DFT code. rev-vdW-DF2 made the structures and vibrations, from starts that learned potentials proposed, and r²SCAN+rVV10, optB88-vdW and RPBE are single points on those structures. optB88-vdW is close kin to rev-vdW-DF2, so their agreement shows little. RPBE has no dispersion, so it binds large fragments too weakly, to the slab and to each other. A star marks what is adsorbed. Energies are electronic, with no zero-point energy unless they say so. PET-MAD ran with D3 dispersion. The slab is Ir48Si48, with its lowest 48 atoms held, in a cell of 1.57 nm² by 22.5 Å, with a dipole correction. Its k-mesh is 2×2 shifted for structures and 2×2 shifted for energies, which are extrapolated from a Gaussian smearing of 0.2 eV. Each energy had a search for lower electronic states. rev-vdW-DF2's also tested for a magnet, and the other methods have spin only where it found one. In a bond or a structure the slab's atoms are marked (s) and the layer's (l), and z is from the slab's highest atom under the layer alone. Atoms count as bonded within 1.22 times the sum of their covalent radii plus 0.1 Å, and hollows of different stacking aren't told apart. Wavenumbers are with the slab held still, so by the reduced mass the stretch of a bond to one of its atoms is too low, by up to about half where that atom is much the lighter. The layer is held still too, so the stretch of a heavy atom's bond to one of its light atoms can be several times too low. The layer's copies are spectators, and whatever the equation names is added to them. Every structure has that same count, which stay whole on the slab but are arranged anew, and its energy is taken against the layer alone, as its own search arranged it, which needn't be the lowest way. What is added can squeeze the spectators into the rest of a small cell, which can cost more than on a wide face at this coverage. Only a metal atom that is added, bare or in a complex, may bond to spectators, and not if one of its ligands is their like. Any other bond to one counts as another species, and so as another step. Whether such a layer would form, or last at a process's temperature, isn't tested here.", "the_layer_alone_in_rev-vdW-DF2": {"copies_by_their_bonds": {"C to 1 Si": 8, "C to 1 Ir": 6}}, "known_errors": ["Against 9 binding energies of H, O and small molecules on Ru, Rh and Ir, derived from measurements, the mean absolute error was 0.33 eV (29% of the mean size) in rev-vdW-DF2, 0.49 (43%) in r²SCAN+rVV10, 0.33 (29%) in optB88-vdW and 0.29 (25%) in RPBE. In rev-vdW-DF2, all of them were too strong. RPBE's error is mostly that of NH₃ and two alkanes, which it binds too weakly or not at all. In rev-vdW-DF2, 7 differences between them of over 0.2 eV (0.61 on average) were 25% off, and 100% had the right sign. So rev-vdW-DF2 missed our pass mark (0.2 eV and 25%, with differences under 50% off and 85% right in sign). Trends between faces are barely tested. No measured case had a halogen, a precursor or a large ligand, or was on Mo or a compound.", "That check is of clean faces. Among spectators only two values were checked, water's binding among O on Ru and CO's barrier to burning among O on Rh (with 0.44 of a layer, against the measured 0.5), and the mean absolute error was 0.18 eV (20% of the mean size) in rev-vdW-DF2, 0.33 (37%) in r²SCAN+rVV10, 0.18 (21%) in optB88-vdW and 0.27 (30%) in RPBE. These are too few for a pass.", "A lower arrangement may exist. A fragment that is no step's reactant has seldom had such a start.", "Of 161 random states and tops on covered faces, a search twice as long from another seed found one lower by over 0.1 eV for 29 (18%), by 1.12 eV at most, and only a higher one for 25. It found one for 1 of the 2 that had none.", "In 14 random cases with no spin in the narrower cells, VASP's r²SCAN+rVV10 gave the saddles' heights over their two ends within 0.008 eV of this program's on average (1.0% of their mean size), and 0.04 eV at worst."], "search": "The learned potential PET-MAD relaxed 64 starts, and then 32 changes to the lowest. Some were set aside, as a spectator broke up (12 starts); a spectator rose out of contact with the slab (1 start). Another learned potential relaxed the lowest again. DFT relaxed 3 of the proposed structures.", "reaction": "CH4(g) → CH2* + H2(g)", "its_energy_eV": {"covered": {"rev-vdW-DF2": 1.06, "r²SCAN+rVV10": 1.11, "optB88-vdW": 1.13, "RPBE": 1.78, "range": "0.72 eV, 57% of their mean size (0.07 eV without RPBE)", "signs": "agree"}, "clean": {"rev-vdW-DF2": 0.72, "r²SCAN+rVV10": 0.61, "optB88-vdW": 0.81, "RPBE": 1.16}}, "rise_from_the_clean_face_eV": {"rev-vdW-DF2": 0.35, "r²SCAN+rVV10": 0.51, "optB88-vdW": 0.31, "RPBE": 0.61, "range": "0.30 eV, 67% of their mean size (0.20 eV without RPBE)", "signs": "agree"}, "in_rev-vdW-DF2": {"bonded": "C to 2 Ir", "bonded_on_the_clean_face": "C to 1 Ir and 1 Si", "bonds_to_the_slab_Å": {"C1–Ir(s)": [2.08, 2.1]}, "own_bonds_Å": {"C1–H2": 1.09, "C1–H3": 1.1}, "bader_charge_e": -0.25, "bader_charges_e": {"C1": -0.27, "H2": 0.01, "H3": 0.01}, "work_function_eV": {"the_layer_alone": 4.3, "with_it": 4.27}, "wavenumbers_cm-1": "299 415 590 743 791 961 1382 2993 3063", "to_the_nearest_spectators_Å": ["H3–H(l) 1.71", "H3–H(l) 1.91", "H2–H(l) 1.98"], "structure_Å": "C1 0.00 0.00 0.53; H2 0.63 0.79 0.95; H3 -0.44 -0.58 1.36; Ir(s) -1.17 0.59 -1.09; Ir(s) 0.80 -1.28 -0.93; H(l) -1.05 -2.17 1.24; H(l) -2.10 -0.55 2.29; H(l) 1.28 2.65 1.14"}, "run_times": ["a search for a fragment's layers with the learned potential PET-MAD (176 atoms): 4,402 s on 16 vCPUs (AMD EPYC).", "anneals by molecular dynamics, and relaxations with a learned potential, and not DFT (152 atoms): 132 s on one shared H100.", "relaxations with a learned potential, and not DFT, 2 runs (152 to 155 atoms): 1 to 2 s each on one shared H100.", "rev-vdW-DF2 relaxation of a slab in our DFT code, 8 runs (152 to 155 atoms): 154 to 828 s each on 16 vCPUs (AMD EPYC, Intel Xeon).", "rev-vdW-DF2 single point on a slab in our DFT code, with a search for lower electronic states, 4 runs (152 to 155 atoms): 89 to 520 s each on 16 vCPUs (AMD EPYC, Intel Xeon).", "a search for a fragment's poses with the learned potential PET-MAD (99 atoms): 126 s on 16 vCPUs (Intel Xeon).", "a search for a fragment's poses among spectators with the learned potential PET-MAD (155 atoms): 462 s on 16 vCPUs (AMD EPYC).", "r²SCAN+rVV10 single point on a slab in our DFT code, with a search for lower electronic states, 2 runs (152 to 155 atoms): 128 to 400 s each on 16 vCPUs (AMD EPYC, Intel Xeon).", "optB88-vdW single point on a slab in our DFT code, with a search for lower electronic states, 2 runs (152 to 155 atoms): 58 to 60 s each on 16 vCPUs (AMD EPYC, Intel Xeon).", "RPBE single point on a slab in our DFT code, with a search for lower electronic states, 2 runs (152 to 155 atoms): 68 to 70 s each on 16 vCPUs (Intel Xeon).", "rev-vdW-DF2 force constants of an adsorbate by finite differences in our DFT code (155 atoms): 705 s on 16 vCPUs (Intel Xeon)."]}